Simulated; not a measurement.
{"formula": "CsSbPo2", "space_group": "P2_1/c", "property": "point defect", "of": {"defect": "Mg on Sb's site"}, "method": {"name": "HSE06 supercell at one k-point, with the atoms held where r²SCAN+rVV10 left them after a search in PBEsol, and corrected for its size", "program": "VASP 6.6.1, with our DFT code for the band gap and the permittivities, and pydefect 0.10.1 for the correction", "known_error": "Only two deep acceptors' levels were checked, which were 0.06 and 0.13 eV deeper than measured."}, "notes": ["Charges from +1 to −1 were calculated, in a supercell of 48 atoms whose images lie 11.1 Å apart. There, at one mean-value k-point, away from Γ, VASP relaxed nine defect structures with PBEsol, and then, with r²SCAN+rVV10, the best at each charge that the defect held. A relaxation stops, often at its first step in the second functional, once it is predicted to gain under 4 meV more in the first or 8 meV in the second, and that gain is counted. One that runs out of steps may have up to 50 meV left. The size correction (after Kumagai and Oba) uses a static permittivity of 10 to 34 by axis.", "This Mg has no valence electron left to give once the defect's charge is −1, so at +1 the further holes are on the host's atoms. Only the nearest neighbours are listed, so longer bonds may be left out.", "The remaining notes are on the crystal's structure and ground state.", "Rough estimates, from structures that learned potentials relaxed, put some other structures of this formula higher, and DFT didn't calculate them.", "Nearly all the compounds of Po from which the hull is built are copies of like elements' compounds, so a missing competing phase is likelier than usual.", "The ground state's band edges weren't searched for again with spin–orbit coupling, so its gap with that may be too wide. The ground state's two gaps alone don't show whether spin–orbit coupling has inverted the bands.", "Without spin–orbit coupling, the gap in r²SCAN+rVV10 of a compound of Pb, Bi or Po can be far wider than the real one, as it is in PbTe and Bi₂Te₃.", "With spin–orbit coupling a gap in r²SCAN+rVV10 is usually too narrow, unless the bands are inverted, so it needn't be nearer the real one than the gap without."], "caution": "Some of these results are doubtful; see the notes after them.", "values": {"host_band_gap_eV": 0.75, "stable_charges": [1, -1], "transition_levels": [{"charges": "+1/-1", "above_valence_band_eV": 0.39, "below_conduction_band_eV": 0.36}]}, "structure": {"cell": {"a": 7.769, "b": 11.117, "c": 8.245, "beta": 103.47}, "sites": [["Cs", "4e", 0.1905, 0.0479, 0.2784], ["Sb", "4e", 0.4099, 0.6716, 0.3715], ["Po", "4e", 0.1449, 0.7564, 0.5354], ["Po", "4e", 0.3229, 0.0782, 0.7883]], "relaxed_in": "r²SCAN+rVV10", "starting_structure": "a guess, made by putting other elements into another crystal's structure, with its cell estimated from like compounds, by learned potentials and a fit to DFT's volumes"}, "ground_state": {"method": "r²SCAN+rVV10", "program": "our DFT code", "energy_above_hull_meV_per_atom": 20, "magnetic_order": "none"}, "notes_on_the_results": {"notes": ["VASP then ran HSE06 on four of the defect's structures and on the perfect cell, with the atoms held. Those are the states that were stable in r²SCAN or might become so, and the hybrid hasn't tested any other charge. The valence-band top is the perfect cell's highest level, moved by r²SCAN's step from its k-point to the true top, and the gap of 0.7 eV is HSE06's by our DFT code. These values leave out spin–orbit coupling, which narrows the ground state's gap by 0.19 eV.", "As the Fermi level rises through the gap, the defect's charge goes from +1 to −1. (+1/−1) lies 0.39 eV above the valence-band top and 0.36 eV below the conduction-band bottom. It takes more than one electron at once (negative U), and there the charge 0 lies 0.30 eV higher.", "Counting from the valence-band top, the study from r²SCAN+rVV10's energies, in the same gap, has (+1/−1) at 0.36 eV.", "At a charge of −1, it has 4 Po at 2.83 to 2.98 Å, where Sb had 4 Po at 2.87 to 3.25 Å, and lies 0.9 Å off the site. At a charge of +1, it has 4 Po at 2.81 to 3.00 Å, where Sb had 4 Po at 2.87 to 3.25 Å, and lies 0.8 Å off the site, and one Po atom has moved 1.1 Å towards the defect's site, and two Po have formed a bond of 3.04 Å.", "At a charge of +1 at least one starting structure didn't settle, or rearranged the whole cell, and is left out."]}, "run_times": {"this_property": ["Our DFT code, r²SCAN single point (16 atoms, 12 k-points): 47 s on 4 vCPUs (Intel Xeon).", "Our DFT code, r²SCAN single point (16 atoms, 60 k-points): 35 s on 16 vCPUs (Intel Xeon).", "Our DFT code, r²SCAN single point with band energies, 3 runs (16 atoms, 45 k-points): from 19 s (bands at 4 k-points) to 62 s (bands at 100 k-points) on 16 vCPUs (Intel Xeon), summing to 2.1 min.", "Our DFT code, HSE06 single point with band energies (16 atoms, 20 k-points, bands at 5 k-points): 4.0 min on 32 vCPUs (AMD EPYC).", "Our DFT code, r²SCAN DFPT Γ-point phonons, permittivity and Born charges with their ground state (16 atoms, 60 k-points): 2.4 h on 16 vCPUs (Intel Xeon).", "pydefect, finite-size charge corrections, 13 runs: 2 to 4 s each on 4 vCPUs (AMD EPYC), summing to 34 s.", "Its runs, timed or not, include those on the perfect crystal, and the semilocal search for the defect's structures."]}}